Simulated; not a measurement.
{"formula": "Ca3Fe4Ge4", "space_group": "I-43m", "property": "relaxed structure and formation energy", "method": {"name": "r²SCAN", "program": "dft", "known_error": "On magnetic metals in our tests, it missed measured formation enthalpies by 0.08 eV per atom and volumes by 2% on average. Its competing phases and elements may have used any of our builds. Put on one zero, their energies agreed within 0.13 meV per atom in nine of ten, but about one magnetic run in fifty ended in another state."}, "notes": ["A learned potential took the relaxation's first steps, and DFT finished it. No distortion of lower symmetry was looked for, except any that an order of spins or orbitals brings, so the crystal may be unstable against one.", "The hull is built from a list of measured and predicted phases of these elements, in the same method. Most of those were relaxed by a learned potential and then loosely by DFT, which in a few left the potential's cell as it was.", "In our tests the cohesive energies of 22 transition metals missed by 0.4 eV per atom on average, and a compound carries its elements' errors in proportion.", "The states at the Fermi level are averaged over about 0.1 eV.", "The formation energy is relative to fcc Ca, ferromagnetic bcc Fe and diamond Ge.", "Our list of phases has no other structure of this formula, so none was compared.", "r²SCAN puts the magnetic metals Cr, Fe and Co too low in energy beside many of their compounds, so one that has been made can seem unstable, most of all where that element is among its competing phases. In our tests, the formation energies of CoSb, Co₂P, Zr₂Co, HfCo₂, FeGe, FeSi and Cr₃Si lay about 0.1 to 0.2 eV per atom above measured ones, but those of Pt's alloys with Cr or Fe (CrPt₃, FePt, FePt₃ and Fe₃Pt) lay about as far below.", "r²SCAN can give a metal moments that are too large, or that the real one lacks, and can choose the wrong order."], "caution": "Some of these results are doubtful; see the notes after them.", "values": {"formation_energy_eV_per_atom": -0.344, "energy_above_hull_meV_per_atom": 99, "cohesive_energy_eV_per_atom": 4.02, "band_gap_eV": 0.0, "states_at_fermi_level_per_eV_per_atom": 0.68, "unenhanced_sommerfeld_coefficient_mJ_per_K2_per_mol_of_atoms": 1.6, "density_g_per_cm3": 5.04, "volume_Å3_per_atom": 19.0, "magnetic_order": "antiferromagnetic", "kind_of_order_is_decided_in_this_method": false, "net_moment_μB_per_formula_unit": 0.0, "dimensions_of_bonding": 3, "is_polar": false, "nearest_neighbours_Å": {"Fe–Ge": 2.39, "Ca–Ge": 3.08}, "neighbours": {"Ca": "8 Ge (4 at 3.08 and 4 at 3.53 Å), 4 Fe at 3.11 Å and 4 Ca at 3.74 Å", "Fe": "4 Ge (1 at 2.39 and 3 at 2.50 Å), 3 Fe at 2.52 Å and 3 Ca at 3.11 Å", "Ge": "4 Fe (1 at 2.39 and 3 at 2.50 Å) and 6 Ca (3 at 3.08 and 3 at 3.53 Å)"}, "shortest_distances_of_other_pairs_Å": {"Ge–Ge": 3.9}, "lowest_mixture_of_other_formulas": [{"formula": "CaGe", "space_group": "Cmcm", "share_of_atoms": 0.545, "formation_energy_eV_per_atom": -0.757, "structure_is_from": "the Materials Project"}, {"formula": "Fe3Ge", "space_group": "Pm-3m", "share_of_atoms": 0.303, "formation_energy_eV_per_atom": -0.075, "structure_is_from": "the Materials Project"}, {"formula": "Fe9Ge", "space_group": "C2/m", "share_of_atoms": 0.151, "formation_energy_eV_per_atom": -0.05, "structure_is_by_analogy": true}], "energy_above_that_mixture_meV_per_atom": 99}, "structure": {"cell": {"a": 7.477}, "sites": [["Ca", "6b", 0, 0.5, 0.5], ["Fe", "8c", 0.119, 0.119, 0.119], ["Ge", "8c", 0.3033, 0.3033, 0.3033]], "relaxed_in": "r²SCAN", "before_relaxation": {"source": "a calculated one from the Alexandria database", "space_group": "I-43m", "cell": {"a": 7.376}, "sites": [["Ca", "6b", 0, 0.5, 0.5], ["Fe", "8c", 0.1181, 0.1181, 0.1181], ["Ge", "8c", 0.3028, 0.3028, 0.3028]]}}, "notes_on_the_results": {"notes": ["The magnetic order is undecided, since the lowest states are too close to rank with confidence."]}, "run_times": {"relaxation_and_ground_state": ["The learned potential PET-OMat, first guess at the structure, which DFT may not use (11 atoms): 9 s on 4 vCPUs (AMD EPYC).", "r²SCAN single point, 7 runs: from 10 s (11 atoms, 6×6×6 k-mesh, light settings) to 34 s (11 atoms, 8×8×8 k-mesh, spin-polarised) on 4 vCPUs (AMD EPYC), summing to 2.5 min.", "r²SCAN single point, 5 runs (spin-polarised): from 15 s to 24 s (both of those: 22 atoms, 108 k-points, light settings) on 16 vCPUs (AMD EPYC), summing to 97 s.", "r²SCAN relaxation, 4 runs (spin-polarised): from 14 s (11 atoms, 6×6×6 k-mesh, 5 steps) to 31 s (11 atoms, 6×6×6 k-mesh, 6 steps) on 16 vCPUs (AMD EPYC), summing to 90 s.", "r²SCAN single point with band energies (22 atoms, 256 k-points, bands at 36 k-points, spin-polarised): 42 s on 16 vCPUs (AMD EPYC).", "Together these used 72 vCPU-minutes."]}}